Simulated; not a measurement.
{"formula": "Mn2GaCrO6", "space_group": "P1", "property": "infrared spectrum", "method": {"name": "r²SCAN+U (U = 1.7 eV on Mn and 1 eV on Cr), from the harmonic vibrations at Γ and the Born charges, with those charges from Berry phases, and with the electronic permittivity in HSE06", "program": "dft", "known_error": "In our tests of r²SCAN on 200 measured infrared and Raman lines of 41 crystals, half of the frequencies were within 1.6% and nine in ten within 7%, soft ones worst, but no intensity was compared with a measurement; none of those tests was on a magnet."}, "notes": ["In our tests HSE06's electronic permittivity was 5% below the measured one in MnO, and 7 to 25% below PBEsol+U's in four oxides.", "By symmetry, the optical modes are 27A, seen in both Raman and infrared spectra.", "Only a few kinds of bond are examined in naming a mode's motion, so it may also stretch others.", "The lines are at their harmonic, transverse frequencies. Stability away from Γ wasn't calculated. Intensities are areas, averaged over directions and for a mole of the formula as it's written. A relative one has the largest as 100. Only the main shares of the kinetic energy are given.", "The remaining notes are on the crystal's structure and ground state.", "In our tests on oxides, the gap in r²SCAN with a U missed measured ones by 0.5 eV on average, and was about as often too wide as too narrow.", "r²SCAN+U can choose the wrong magnetic order, or give one to a crystal that really has none."], "caution": "The crystal's structure or ground state is in some doubt; see the notes after the results.", "structure": {"cell": {"a": 4.979, "b": 5.032, "c": 5.335, "alpha": 64.53, "beta": 62.24, "gamma": 61.12}, "sites": [["Mn", "1a", 0, 0, 0], ["Mn", "1a", 0.4931, 0.5001, 0.5108], ["Ga", "1a", 0.1933, 0.2104, 0.3911], ["Cr", "1a", 0.693, 0.7009, 0.9131], ["O", "1a", 0.097, 0.4226, 0.6952], ["O", "1a", 0.28, 0.9275, 0.1903], ["O", "1a", 0.4078, 0.8046, 0.6984], ["O", "1a", 0.5839, 0.308, 0.2033], ["O", "1a", 0.8065, 0.0842, 0.7201], ["O", "1a", 0.8879, 0.5874, 0.2214]], "relaxed_in": "r²SCAN+U (U = 1.7 eV on Mn and 1 eV on Cr)", "starting_structure": "a calculated one from the Alexandria database"}, "values": {"infrared_active_lines": 27, "strongest_line_cm-1": 504, "its_intensity_km_per_mol": 1866, "total_intensity_km_per_mol": 8169, "highest_polar_longitudinal_frequency_cm-1": 736, "lines": [{"frequency_cm-1": 176, "symmetry": "A", "relative_intensity": 4, "raman_active": true, "kinetic_energy": "Ga 50%, Mn 31%"}, {"frequency_cm-1": 209, "symmetry": "A", "relative_intensity": 5, "raman_active": true, "kinetic_energy": "Ga 43%, Mn 28%, O 22%"}, {"frequency_cm-1": 239, "symmetry": "A", "relative_intensity": 0, "raman_active": true, "kinetic_energy": "Ga 52%, Mn 34%"}, {"frequency_cm-1": 253, "symmetry": "A", "relative_intensity": 5, "raman_active": true, "kinetic_energy": "Mn 73%"}, {"frequency_cm-1": 261, "symmetry": "A", "relative_intensity": 1, "raman_active": true, "kinetic_energy": "O 82%", "motion": "stretches Mn–O"}, {"frequency_cm-1": 267, "symmetry": "A", "relative_intensity": 1, "raman_active": true, "kinetic_energy": "Mn 47%, Cr 25%, Ga 19%"}, {"frequency_cm-1": 281, "symmetry": "A", "relative_intensity": 5, "raman_active": true, "kinetic_energy": "O 46%, Mn 35%, Cr 16%"}, {"frequency_cm-1": 292, "symmetry": "A", "relative_intensity": 3, "raman_active": true, "kinetic_energy": "O 57%, Mn 20%, Cr 17%"}, {"frequency_cm-1": 304, "symmetry": "A", "relative_intensity": 26, "raman_active": true, "kinetic_energy": "O 44%, Mn 38%, Ga 16%"}, {"frequency_cm-1": 315, "symmetry": "A", "relative_intensity": 5, "raman_active": true, "kinetic_energy": "O 72%, Mn 21%"}, {"frequency_cm-1": 335, "symmetry": "A", "relative_intensity": 5, "raman_active": true, "kinetic_energy": "Mn 38%, O 31%, Cr 23%"}, {"frequency_cm-1": 363, "symmetry": "A", "relative_intensity": 7, "raman_active": true, "kinetic_energy": "Cr 43%, O 33%, Mn 19%"}, {"frequency_cm-1": 381, "symmetry": "A", "relative_intensity": 7, "raman_active": true, "kinetic_energy": "O 36%, Cr 27%, Mn 27%"}, {"frequency_cm-1": 392, "symmetry": "A", "relative_intensity": 20, "raman_active": true, "kinetic_energy": "O 85%"}, {"frequency_cm-1": 412, "symmetry": "A", "relative_intensity": 15, "raman_active": true, "kinetic_energy": "O 84%"}, {"frequency_cm-1": 426, "symmetry": "A", "relative_intensity": 7, "raman_active": true, "kinetic_energy": "O 92%"}, {"frequency_cm-1": 455, "symmetry": "A", "relative_intensity": 36, "raman_active": true, "kinetic_energy": "O 88%", "motion": "stretches Mn–O"}, {"frequency_cm-1": 476, "symmetry": "A", "relative_intensity": 42, "raman_active": true, "kinetic_energy": "O 77%"}, {"frequency_cm-1": 504, "symmetry": "A", "relative_intensity": 100, "raman_active": true, "kinetic_energy": "O 76%", "motion": "stretches Mn–O"}, {"frequency_cm-1": 512, "symmetry": "A", "relative_intensity": 46, "raman_active": true, "kinetic_energy": "O 89%", "motion": "stretches Mn–O"}, {"frequency_cm-1": 533, "symmetry": "A", "relative_intensity": 35, "raman_active": true, "kinetic_energy": "O 91%", "motion": "stretches Mn–O"}, {"frequency_cm-1": 537, "symmetry": "A", "relative_intensity": 39, "raman_active": true, "kinetic_energy": "O 91%", "motion": "stretches Mn–O"}, {"frequency_cm-1": 548, "symmetry": "A", "relative_intensity": 5, "raman_active": true, "kinetic_energy": "O 97%", "motion": "stretches Mn–O and Ga–O"}, {"frequency_cm-1": 566, "symmetry": "A", "relative_intensity": 4, "raman_active": true, "kinetic_energy": "O 95%", "motion": "stretches Mn–O"}, {"frequency_cm-1": 608, "symmetry": "A", "relative_intensity": 4, "raman_active": true, "kinetic_energy": "O 95%", "motion": "stretches Mn–O"}, {"frequency_cm-1": 622, "symmetry": "A", "relative_intensity": 4, "raman_active": true, "kinetic_energy": "O 94%", "motion": "stretches Mn–O and Ga–O"}, {"frequency_cm-1": 660, "symmetry": "A", "relative_intensity": 6, "raman_active": true, "kinetic_energy": "O 98%", "motion": "stretches Ga–O"}]}, "ground_state": {"method": "r²SCAN+U", "program": "dft", "energy_above_hull_meV_per_atom": 60, "magnetic_order": "antiferromagnetic"}, "notes_on_the_results": {"notes": ["The Born charges, as means over directions and each element's atoms, are 3.36 for Mn, 3.47 for Ga, 2.99 for Cr and −2.20 for O. A line's dipole needn't follow from the mean Born charges, since their principal values run from 2.53 to 3.94 for Mn and from −3.29 to −1.13 for O.", "The remaining notes are on the crystal's structure and ground state.", "In rougher runs, whose k-points may differ, another magnetic order lies only 2.8 meV per Mn or Cr atom above the one that is given, and has a gap in r²SCAN+U that is about 0.7 eV narrower."]}, "run_times": {"this_property": ["r²SCAN+U finite-difference Γ-point phonons with their ground state (20 atoms, 120 k-points, spin-polarised): 14 min on 16 vCPUs (AMD EPYC).", "r²SCAN+U single point with Berry-phase polarisation, 61 runs (20 atoms, 280 k-points, spin-polarised): 37 to 79 s each on 16 vCPUs (AMD EPYC), summing to 52 min.", "HSE06 single point (20 atoms, 48 k-points, spin-polarised): 5.8 min on 16 vCPUs (AMD EPYC).", "HSE06 DFPT permittivity and Born charges with their ground state (20 atoms, 48 k-points, further k-points of its own for the field's response, spin-polarised): 9.5 min on 32 vCPUs (Intel Xeon).", "Together these used 24 vCPU-hours."]}}